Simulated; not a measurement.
{"formula": "Zn17In2", "space_group": "R-3m", "property": "orbital make-up of the electronic states", "method": {"name": "r²SCAN, with Löwdin's projections of the states", "program": "our DFT code", "known_error": "In our tests on 61 crystals, our DFT code and VASP agreed within 0.05 eV on a centre and 1 point on a share nine times in ten, but another choice of orbitals often changes a share by 10 to 60% of itself, and typically moves a centre by 0.1 eV, or by 0.3 for an early metal's d and 0.7 for a metal's p."}, "notes": ["Our DFT code projects the states on free atoms' orbitals, made orthogonal by Löwdin's method, and our own script averages over energy, so counts and shares are approximate.", "A shell's centre is the mean energy of the middle 80% of its filled states, over all its element's atoms, and its marks are the means around their 10% and 90% points. Its count includes its share of the bonds, so a formally empty shell has one too.", "In our tests against measurement (in arXiv:1505.05245 and arXiv:2007.11150), r²SCAN put the d states of Zn and Cd 1.6 to 3.2 eV too high.", "Energies are from the Fermi level, and states are counted down to −17 eV. A shell may have gaps between its marks, so its centre is a mean and needn't be a level. Weight in a distant band can pull a mark far out, and the centre too.", "Densities of states are of both spins, and are converged to about 5%, except beside narrow peaks and in dips. Those at the Fermi level are averaged over about 0.1 eV, so beside a steep edge they take in its tail.", "These states are calculated without spin–orbit coupling, which would split In 5p."], "caution": "Some of these results are doubtful; see the notes after them.", "values": {"filled_shells": {"Zn 3d": {"electrons_per_atom": 10.0, "centre_eV": -7.92, "lower_mark_eV": -8.6, "upper_mark_eV": -7.4}, "In 5s": {"electrons_per_atom": 1.8, "centre_eV": -4.88, "lower_mark_eV": -8.6, "upper_mark_eV": -1.1}, "In 5p": {"electrons_per_atom": 2.8, "centre_eV": -3.66, "lower_mark_eV": -8.1, "upper_mark_eV": -1.0}}, "states_at_the_fermi_level_per_eV_per_atom": 0.3, "mean_states_per_eV_per_atom_in_ranges_from_the_fermi_level": {"−1.5 to 0 eV": 0.29, "−0.3 to 0 eV": 0.28, "0 to 0.3 eV": 0.3, "0 to 1.5 eV": 0.29}, "shares_at_the_fermi_level_percent": {"In 5p": 9, "In 5s": 5, "Zn 3d": 2, "the rest": 85}, "states_at_the_fermi_level_per_eV_per_atom_of_its_element": {"Zn 3d": 0.007, "In 5s": 0.13, "In 5p": 0.24}}, "structure": {"cell": {"a": 9.185, "c": 12.528}, "sites": [["Zn", "6c", 0, 0, 0.1075], ["Zn", "9d", 0.5, 0, 0.5], ["Zn", "18f", 0.2885, 0, 0], ["Zn", "18h", 0.1639, 0.8361, 0.4794], ["In", "6c", 0, 0, 0.3472]], "relaxed_in": "r²SCAN", "starting_structure": "a calculated one from the Alexandria database"}, "ground_state": {"method": "r²SCAN", "program": "our DFT code", "energy_above_hull_meV_per_atom": 71, "magnetic_order": "none"}, "notes_on_the_results": {"notes": ["Within 1.5 eV of the Fermi level the density of states, per eV and atom and averaged over about 0.1 eV, is highest (0.34) at −0.40 eV. Within 1.5 eV of the Fermi level it is lowest (0.25) at +0.65 eV.", "The rest of the states lies in shells that aren't named, such as most elements' outer s, or in no orbital, as between the atoms. At the Fermi level it is so large that the named shells are a poor description. Most metals' empty p shells aren't projected on, so their neighbours' counts and shares take in part of that weight."]}, "run_times": {"this_property": ["Our DFT code, r²SCAN single point with density of states (19 atoms, 6×6×6 k-mesh, 10×10×10 k-mesh for the density of states): 53 s on 16 vCPUs (Intel Xeon)."]}}